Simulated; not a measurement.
{"property": "XPS core-level shifts at a defect", "host": "tetragonal SrTiO₃", "formula": "SrTiO3", "space_group": "I4/mcm", "defect": "Ta on a site of Ti", "symbol": "Ta_Ti(+1)", "charge": 1, "series": ["Core-level shifts of the host's atoms around a guest on a site of Ti in tetragonal SrTiO₃"], "method": "Every value is calculated by DFT, and not measured, in the plane-wave PAW program VASP 6.6.1. The cell has 130 sites, on a lattice from r²SCAN in our DFT code, with one mean-value k-point, a cutoff of 410 eV and the PAW files O, Sr_sv, Ta_pv and Ti_sv. The start is the lowest state of this charge in an earlier search of many sites, shapes and spins, in r²SCAN and HSE06. Its relaxation is in the meta-GGA r²SCAN, as a closed shell. That state's bonds, charges and core levels are used to choose at most three atoms, within 5.5 Å of the defect. On that structure, r²SCAN, the screened hybrid HSE06 and the GGA PBEsol give each one's binding energy as the difference of two total energies (ΔSCF), without and with a whole core hole. Its electron leaves the cell, the valence electrons relax, and the atoms and the other core electrons are held. The hole has no spin, and there is no spin–orbit coupling. Such an energy holds a constant of the PAW file, so only its shift is given, from a reference in the same supercell. Our own code aligns each cell with the perfect one by its far atoms' core levels, and takes out the potential of a charged defect's images, as Kumagai and Oba's point charges (Phys. Rev. B 89, 195205) in the crystal's calculated static permittivity. Bader charges are from critic2, with the smooth valence density summed in the whole density's basins, so they can differ from all-electron ones. The warm-ups start from neutral atoms' density, which in a charged cell draws a harmless warning from VASP's mixer (BRMIX).", "definitions": "A positive shift is to a higher binding energy. It's that between two peaks of one sample, with one Fermi level, in the limit of few defects. A defect that moves the Fermi level also moves all the peaks together, which isn't counted. A charged defect's own potential is counted, with no screening by free carriers or by a nearby defect of the other sign. The initial-state part is from the Kohn–Sham core level in the ground state, and the screening part is the rest, which is negative where the electrons screen the hole better than at the reference. The final state is the one that an SCF with a closed shell reached, and there are no satellites, widths or intensities. Few atoms lie beside a dilute defect, so a shift doesn't show that its peak could be seen. A small v is a vacancy.", "lab_check": "This method missed its lab check, whose mark was a mean miss of 25%. On 36 shifts of a host's atom with one or two known bonds changed, r²SCAN's mean miss was 0.63 eV, or 56% of the measured shifts' mean size (59% in HSE06 and 52% in PBEsol). Of the 34 that were measured at 0.3 eV or more, it gave 33 the right sign and 1 almost no shift, but it gave the smaller shift of Si–H in silicon the wrong sign. All are lines of O, C, Si, Ge or As, so no metal's line was checked, and none was measured at a lone defect in a bulk crystal. They are of the same bond at a surface, at an interface or in a film, where its strain, screening and charge differ. Our shift was too large in 13 of the 14 where our defect was charged (mostly O–H), and too small in 15 of the 22 where it was neutral. On 6 shifts between two forms of a guest, mostly in heavily doped or implanted samples, r²SCAN's mean miss was 2.55 eV (89%), with every sign right. Most of that miss is from two shifts in SiO₂ between forms of opposite charge, which it made about 2.5 times too large.", "known_error": "In our tests in r²SCAN, a cell about twice as large moved 35 shifts at 16 charged defects by a mean 0.02 eV (1.5% of their mean size) and at most 0.08, and 12 shifts at 6 neutral ones by a mean 0.04 eV (6%) and at most 0.15, at a deep defect in silicon. A cutoff of 600 eV with harder PAW files for the light elements moved 20 shifts by a mean 0.01 eV (0.7%). Like atoms' core levels in the perfect cells differ by up to 0.04 eV, and mostly by under 0.01, so a shift of under 0.1 eV means little. Searching 47 defects again, with three times the random moves, found a state that was over 0.1 eV lower at 5 of their 154 stable charges (3%), all in oxides.", "notes": ["Ta's own line isn't given, as this defect is the reference for Ta's other forms in this crystal."], "lines": [{"line": "O 1s", "atom": "O4", "which": "the O whose bonds the defect changes most, or one of several such, which is on or near a site of its own, 2.0 Å from the nearest part of the defect", "neighbours_in_r²SCAN": "1 Ta at 1.97 Å, 1 Ti at 2.00 Å and 4 Sr at 2.67 to 2.94 Å", "Bader_charge_in_r²SCAN_e": -1.32, "against": "the line of O on the same kind of site in the perfect crystal", "shift_eV": {"r²SCAN": 0.4, "HSE06": 0.4, "PBEsol": 0.37}, "shift_from_the_mean_line_of_all_its_sites_eV": {"r²SCAN": 0.4, "HSE06": 0.4, "PBEsol": 0.36}, "agreement_between_methods": "The three methods agree on the sign. They span 0.03 eV, or 8% of their mean size.", "parts_in_r²SCAN_eV": {"initial_state": 0.24, "screening": 0.16}, "alignment_and_images_included_in_r²SCAN_eV": 0.0, "reference_sites_in_r²SCAN": [{"is_this_atom's": true, "share": 0.67, "neighbours": "2 Ti at 1.96 Å and 4 Sr at 2.67 to 2.85 Å", "Bader_charge_e": -1.31, "shift_from_the_mean_eV": 0.0}, {"share": 0.33, "neighbours": "2 Ti at 1.96 Å and 4 Sr at 2.76 Å", "Bader_charge_e": -1.31, "shift_from_the_mean_eV": 0.01}]}, {"line": "Sr 3d", "atom": "Sr14", "which": "of the Sr at and around the defect, the one with the largest initial-state shift, which is on or near a site of its own, 3.4 Å from the nearest part of the defect", "neighbours_in_r²SCAN": "12 O at 2.65 to 2.89 Å", "Bader_charge_in_r²SCAN_e": 1.63, "against": "the line of Sr in the perfect crystal", "shift_eV": {"r²SCAN": 0.05, "HSE06": 0.06, "PBEsol": 0.05}, "agreement_between_methods": "The three methods agree that it's within 0.1 eV of zero. They span 0.01 eV.", "parts_in_r²SCAN_eV": {"initial_state": 0.04, "screening": 0.01}, "alignment_and_images_included_in_r²SCAN_eV": 0.0, "reference_sites_in_r²SCAN": [{"neighbours": "12 O at 2.67 to 2.85 Å", "Bader_charge_e": 1.63}]}], "structure_in_r²SCAN": {"shape": "One Ta lies on a 6-fold site of Ti, with 6 O at 1.96 to 1.98 Å.", "largest_force_eV_per_Å": 0.02, "triplet_above_the_closed_shell_at_this_structure_and_k_point_eV": 2.58, "nearest_and_most_shifted_atoms": {"columns": "atom, x, y and z (Å from the defect's middle), Bader charge (e), and initial-state shift (eV; O 1s, Sr 3d and Ti 2p) from its own site in the perfect crystal, or for one of the defect's own atoms from its reference", "rows": ["Ta1 0.000 0.000 0.000 +2.88 –", "O2 0.022 0.113 1.959 -1.32 +0.23", "O3 -1.295 -1.473 0.076 -1.32 +0.24", "O4 -1.467 1.306 -0.076 -1.32 +0.24", "O5 1.483 -1.298 0.054 -1.32 +0.23", "O6 1.311 1.471 -0.103 -1.32 +0.23", "O7 -0.007 -0.108 -1.975 -1.32 +0.22", "Sr8 2.797 0.001 -1.983 +1.63 +0.04", "Sr9 -0.007 -2.806 -1.980 +1.63 +0.02", "Sr10 -0.009 2.805 -1.983 +1.63 +0.03", "Sr11 2.795 -0.002 2.000 +1.63 +0.03", "Sr12 -0.007 2.803 1.992 +1.63 +0.03", "Sr13 -2.807 0.001 -1.986 +1.63 +0.03", "Sr14 -2.805 -0.003 1.992 +1.63 +0.04", "Sr15 -0.005 -2.804 1.995 +1.63 +0.03", "Ti16 2.780 2.797 0.014 +2.30 +0.03", "O17 -4.058 -1.306 0.034 -1.30 +0.06", "O18 4.071 1.311 -0.054 -1.30 +0.05"]}, "primitive_cell_Å": ["-5.5178 0.0000 0.0000", "0.0000 -5.5178 0.0000", "2.7589 2.7589 3.9129"], "supercell_matrix": [[-2, 1, 0], [-1, -1, 1], [2, 1, 3]], "nearest_image_Å": 12.3}, "run_times": ["r²SCAN relaxation in VASP, with core levels and a triplet's single point (130 atoms): 990 s on 16 vCPUs (Intel Xeon).", "r²SCAN relaxation of the perfect cell in VASP, with core levels and Bader charges (130 atoms): 259 s on 16 vCPUs (AMD EPYC).", "r²SCAN single point in VASP, and its Bader charges in critic2, 2 runs (130 atoms): 194 to 336 s each on 16 vCPUs (AMD EPYC, Intel Xeon).", "r²SCAN single points without a core hole and with each, in VASP, from a semilocal warm-up, 3 runs (130 atoms): 279 to 810 s each on 16 vCPUs (AMD EPYC).", "HSE06 single point without a core hole, in VASP, from a semilocal warm-up, 2 runs (130 atoms): 1,361 to 1,609 s each on 16 vCPUs (AMD EPYC, Intel Xeon).", "HSE06 single point with a core hole, in VASP, from a semilocal warm-up, 5 runs (130 atoms): 908 to 1,522 s each on 16 vCPUs (AMD EPYC, Intel Xeon).", "PBEsol single points without a core hole and with each, in VASP, from a semilocal warm-up, 3 runs (130 atoms): 173 to 336 s each on 16 vCPUs (AMD EPYC, Intel Xeon).", "PBEsol single point without a core hole, in VASP, from a semilocal warm-up (130 atoms): 203 s on 16 vCPUs (AMD EPYC)."]}